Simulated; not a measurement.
{"formula": "Mg5Ag2Ga5", "space_group": "C2/m", "property": "electric field gradients and quadrupole couplings", "method": {"name": "r²SCAN", "program": "dft", "known_error": "In our tests on 74 crystals, 83 quadrupole couplings of various elements lay typically 10% from the measured ones, and within 25% four times in five, though small ones can be far off."}, "notes": ["The gradients are for atoms at rest. Vzz is the tensor's principal value of largest size. A coupling is the size of eQVzz/h, for the isotope's tabulated quadrupole moment Q (Stone, IAEA, INDC(NDS)-0833, 2021). A site's number counts its element's sites in the structure's order."], "caution": "Some of these results are doubtful; see the notes after them.", "values": {"sites": {"Mg1": {"Vzz_1e21_V_per_m2": 1.34, "asymmetry": 0.15, "isotope": "25Mg", "quadrupole_coupling_size_MHz": 6.43, "highest_NQR_line_MHz": 1.92}, "Mg2": {"Vzz_1e21_V_per_m2": 0.4, "asymmetry": 0.75, "isotope": "25Mg", "quadrupole_coupling_size_MHz": 1.94, "highest_NQR_line_MHz": 0.534}, "Mg3": {"Vzz_1e21_V_per_m2": -0.92, "asymmetry": 0.37, "isotope": "25Mg", "quadrupole_coupling_size_MHz": 4.42, "highest_NQR_line_MHz": 1.29}, "Ag": {"Vzz_1e21_V_per_m2": 6.58, "asymmetry": 0.11}, "Ga1": {"Vzz_1e21_V_per_m2": -5.03, "asymmetry": 0.17, "Vzz_axis": "at 14° to its shortest bond (to Ga)", "isotope": "69Ga", "quadrupole_coupling_size_MHz": 20.8, "highest_NQR_line_MHz": 10.4}, "Ga2": {"Vzz_1e21_V_per_m2": 10.4, "asymmetry": 0.46, "Vzz_axis": "at 86° to its shortest bond (to Ga)", "isotope": "69Ga", "quadrupole_coupling_size_MHz": 42.8, "highest_NQR_line_MHz": 22.2}, "Ga3": {"Vzz_1e21_V_per_m2": 5.38, "asymmetry": 0.62, "Vzz_axis": "towards a neighbouring Ga", "isotope": "69Ga", "quadrupole_coupling_size_MHz": 22.2, "highest_NQR_line_MHz": 11.8}}}, "structure": {"cell": {"a": 14.362, "b": 4.384, "c": 9.432, "beta": 130.05}, "sites": [["Mg", "2a", 0, 0, 0], ["Mg", "4i", 0.095, 0, 0.4023], ["Mg", "4i", 0.1831, 0, 0.828], ["Ag", "4i", 0.3493, 0, 0.7541], ["Ga", "2d", 0, 0.5, 0.5], ["Ga", "4i", 0.274, 0, 0.3432], ["Ga", "4i", 0.432, 0, 0.1455]], "relaxed_in": "r²SCAN", "starting_structure": "a calculated one from the Alexandria database"}, "ground_state": {"method": "r²SCAN", "program": "dft", "energy_above_hull_meV_per_atom": 63, "magnetic_order": "none"}, "notes_on_the_results": {"notes": ["At Ga1, a coarser mesh of k-points changes the gradient by 5%.", "By Löwdin's projections, Ga1's p orbital along the axis of Vzz holds 0.84 electrons, and the two across it 0.93 each on average; Ga2's p orbital along the axis of Vzz holds 0.81 electrons, and the two across it 1.05 each on average; Ga3's p orbital along the axis of Vzz holds 0.87 electrons, and the two across it 1.14 each on average. These counts move charge from anions to cations, so they compare only between sites with like neighbours, and to about 0.03 electron. In our tests such counts followed large changes of a gradient, but not always those of about 10%.", "At Mg1, Mg2, Mg3 and Ag, a coarser mesh of k-points may change the gradient by up to a quarter, or by 0.04 × 10²¹ V/m² where it is small."]}, "run_times": {"this_property": ["r²SCAN single point with electric field gradients, 2 runs (12 atoms): 12 s (432 k-points) and 26 s (882 k-points) on 16 vCPUs (AMD EPYC).", "r²SCAN single point (12 atoms, 432 k-points): 19 s on 16 vCPUs (AMD EPYC).", "Together these used 15 vCPU-minutes."]}}